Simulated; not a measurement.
{"formula": "CaAg2Sb2", "space_group": "Cmcm", "property": "Mössbauer parameters", "of": {"nucleus": "121Sb"}, "method": {"name": "r²SCAN", "program": "dft", "known_error": "In our tests its isomer shifts missed 16 measured ones by 0.5 mm/s on average, and its quadrupole couplings missed 83 measured ones of various elements, three of them Sb's, by 10% in the median."}, "notes": ["The parameters are for atoms at rest. Velocities are for the γ ray of 37.13 keV. The coupling is eQVzz, for the ground level's tabulated quadrupole moment Q of −543 mb (Stone, IAEA, INDC(NDS)-0833, 2021). A site's number counts its element's sites in the structure's order.", "The isomer shift is against InSb, from the density at the nucleus by a straight line that is fitted to the measured shifts of 16 sites. In our tests that line put InSb itself at +0.47 mm/s, and not at zero. How well it ranks similar crystals hasn't been tested.", "Spin–orbit coupling is left out, which can move the gradients at and beside Sb. In our tests it moved some heavy elements' by next to nothing, and Bi's in Bi₂Se₃ by over half."], "structure": {"cell": {"a": 4.451, "b": 24.988, "c": 4.372}, "sites": [["Ca", "4c", 0, 0.1471, 0.25], ["Ag", "4c", 0, 0.5356, 0.25], ["Ag", "4c", 0, 0.9617, 0.25], ["Sb", "4c", 0, 0.3939, 0.25], ["Sb", "4c", 0, 0.7493, 0.25]], "relaxed_in": "r²SCAN", "starting_structure": "a calculated one from the Alexandria database"}, "values": {"sites": {"Sb1": {"isomer_shift_mm_per_s": 0.07, "quadrupole_coupling_mm_per_s": -9.03, "Vzz_1e21_V_per_m2": 20.6, "asymmetry": 0.34, "Vzz_axis": "along b"}, "Sb2": {"isomer_shift_mm_per_s": -1.7, "quadrupole_coupling_mm_per_s": 16.63, "Vzz_1e21_V_per_m2": -37.9, "asymmetry": 0.04, "Vzz_axis": "along b"}}, "mean_isomer_shift_mm_per_s": -0.82}, "ground_state": {"method": "r²SCAN", "program": "dft", "energy_above_hull_meV_per_atom": 64, "magnetic_order": "none"}, "notes_on_the_results": {"notes": ["By Löwdin's projections, Sb1's valence shell holds 1.68 s and 3.98 p electrons, of which the p orbital along the axis of Vzz holds 1.20 electrons, and the two across it 1.39 each on average; Sb2's valence shell holds 1.73 s and 3.45 p electrons, of which the p orbital along the axis of Vzz holds 1.45 electrons, and the two across it 1.00 each on average. These counts move charge from anions to cations, so they compare only between sites with like neighbours, and to about 0.03 electron. In our tests such counts followed large changes of a gradient, but not always those of about 10%. In a few test crystals an s electron was worth about −19 mm/s of shift, and a p electron +1."]}, "run_times": {"this_property": ["r²SCAN single point with electric field gradients, 2 runs (10 atoms): 14 s (800 k-points) and 26 s (1,728 k-points) on 16 vCPUs (AMD EPYC).", "r²SCAN single point (10 atoms, 384 k-points): 46 s on 4 vCPUs (AMD EPYC).", "Together these used 14 vCPU-minutes."]}}